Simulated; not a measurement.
{"formula": "C30H24CoN8O10", "space_group": "P-1", "property": "refractive index and optical absorption", "method": {"name": "r²SCAN+rVV10 by independent particles, moved to HSE06's gap, without excitons, local fields, phonons or spin–orbit coupling", "program": "dft", "known_error": "Our tests don't cover a spectrum that fails its checks."}, "notes": ["Coordinates of k are in the reciprocal axes of the conventional cell.", "The remaining notes are on the crystal's structure and ground state.", "r²SCAN+rVV10 can choose the wrong magnetic order, or give one to a crystal that really has none."], "caution": "Some of these results are doubtful; see the notes after them.", "values": {"refractive_index_at_589_nm": null, "onset_of_direct_absorption_at_1_per_μm_eV": null}, "structure": {"cell": {"a": 8.642, "b": 9.522, "c": 9.723, "alpha": 95.85, "beta": 114.15, "gamma": 106.35}, "sites": [["Co", "1a", 0, 0, 0], ["C", "2i", 0.0013, 0.2828, 0.1453], ["C", "2i", 0.009, 0.3891, 0.2578], ["C", "2i", 0.036, 0.3572, 0.4008], ["C", "2i", 0.0468, 0.1203, 0.3062], ["C", "2i", 0.0623, 0.2227, 0.4272], ["C", "2i", 0.1639, 0.2546, 0.9073], ["C", "2i", 0.3402, 0.8665, 0.4962], ["C", "2i", 0.337, 0.3799, 0.948], ["C", "2i", 0.3544, 0.5249, 0.0103], ["C", "2i", 0.3792, 0.7542, 0.4337], ["C", "2i", 0.4072, 0.7873, 0.7284], ["C", "2i", 0.4357, 0.6532, 0.5221], ["C", "2i", 0.4473, 0.6719, 0.6731], ["C", "2i", 0.4652, 0.2011, 0.8616], ["C", "2i", 0.4833, 0.3545, 0.9368], ["O", "2i", 0.0167, 0.2641, 0.8171], ["O", "2i", 0.1824, 0.1521, 0.9815], ["O", "2i", 0.1968, 0.9607, 0.1538], ["O", "2i", 0.3128, 0.1226, 0.7495], ["O", "2i", 0.3959, 0.8348, 0.0847], ["N", "2i", 0.0164, 0.1488, 0.1666], ["N", "2i", 0.0399, 0.4547, 0.5228], ["N", "2i", 0.3549, 0.882, 0.6406], ["N", "2i", 0.4737, 0.5441, 0.4547], ["H", "2i", 0.0053, 0.5046, 0.7637], ["H", "2i", 0.0216, 0.6966, 0.9673], ["H", "2i", 0.0559, 0.0113, 0.3195], ["H", "2i", 0.091, 0.1972, 0.5393], ["H", "2i", 0.1313, 0.8671, 0.1773], ["H", "2i", 0.2826, 0.9331, 0.1219], ["H", "2i", 0.2429, 0.545, 0.0227], ["H", "2i", 0.2999, 0.9495, 0.4363], ["H", "2i", 0.332, -0.0245, 0.6876], ["H", "2i", 0.3676, 0.7421, 0.3176], ["H", "2i", 0.414, 0.8098, 0.8427], ["H", "2i", 0.5123, 0.4048, 0.2574]], "relaxed_in": "r²SCAN+rVV10", "starting_structure": "a measured one from the Crystallography Open Database"}, "ground_state": {"method": "r²SCAN+rVV10", "program": "dft", "energy_above_hull_meV_per_atom": 250, "magnetic_order": "ferromagnetic", "kind_of_order_is_decided_in_this_method": false}, "notes_on_the_results": {"notes": ["The unshifted direct gap is under 0.15 eV. The dipoles grow as one over that gap, and a shift doesn't shrink them, so the absorption near the edge can be far too high. So none of the figures in these notes is given as a value.", "Optical spectrum by independent particles, in the DFT code with r²SCAN+rVV10, without excitons, local fields, phonons or spin–orbit coupling. Every transition is moved up by 0.64 eV, which makes the least direct gap 0.76 eV, as in HSE06. That is also its band gap, to within 0.02 eV.", "The transition across r²SCAN+rVV10's least direct gap, at the zone-boundary point k = (0.5, −0.5, 0), is forbidden or nearly so: its Kane energy 2|p|²/m is under 0.01 eV. The first one at that point whose mean Kane energy is 1 eV or more lies 1.96 eV higher.", "Averaged over polarisations, absorption reaches 1 per μm (10⁴ cm⁻¹) at 0.76 eV, which is 0.01 eV above the band gap of 0.75 eV, and 10 per μm at 2.75 eV. At 589 nm (2.10 eV) it is under 0.01 per μm.", "Some polarisation reaches 1 per μm at 0.76 eV, and each has done so by 2.76 eV. But they don't all reach it at once until 3.02 eV, so no spread is given.", "Up to 8 eV, the mean ε₂, smoothed by 0.1 eV, has 5 peaks, of which the lowest in energy and the most prominent are 3.5 at 3.4 eV, 3.1 at 4.0 eV, 3.7 at 6.0 eV and 2.0 at 7.6 eV.", "With the ions held, the mean permittivity is 3.91 in the static limit, for a long-wave index of 1.98 and a birefringence of 0.549. At 589 nm the mean refractive index is 2.10 (1.76 at 38° from a, 1.91 at 21° from c and 2.55 at 28° from b), with a birefringence of 0.793. That photon's energy lies above the direct gap, so the index there is the real part of a complex one, and can change fast with the wavelength. The mean index rises by 0.2503 from 656 to 486 nm, for an Abbe number of 4.4, which doesn't count, since the crystal absorbs at or near those wavelengths.", "Sunlight (AM1.5G) offers 57.7 mA/cm² above the band gap of 0.75 eV, of which a film 500 nm thick on a mirror, with no reflection at its front, absorbs 14.5. With only the radiative loss of a perfect absorber with that gap, the film's efficiency would be 5.8%.", "The shift exceeds the gap that it corrects, so the strength of the absorption near the edge is uncertain. In a magnet one shift for all transitions is crude, and those within an ion's own shell, which colour many such crystals, are missing. Local fields would lower the index and the absorption most for light polarised perpendicular to its layers.", "The remaining notes are on the crystal's structure and ground state.", "Its volume ends 10% smaller than in the measured structure from which it began. The calculation leaves out thermal and zero-point expansion.", "An atom of Co has a shortest bond of 1.90 Å, against 2.07 in the starting structure. So it may have ended in a lower spin state than the real crystal's, and then the structure, moments and gap aren't the real one's.", "In r²SCAN+rVV10, a gap as narrow as this crystal's is often half the real one, or less."]}, "run_times": {"this_property": ["HSE06 single point with band energies, 2 runs (73 atoms, 12 k-points, spin-polarised): 89 s (bands at 7 k-points) and 90 s (bands at 8 k-points) on 32 vCPUs (AMD EPYC).", "PBEsol+U single point (73 atoms, 4 k-points, spin-polarised): 23 s on 4 vCPUs (AMD EPYC).", "HSE06 single point (73 atoms, 12 k-points, spin-polarised): 59 s on 32 vCPUs (AMD EPYC).", "r²SCAN+rVV10 single point with independent-particle optics (73 atoms, 72 k-points, 36-point k-mesh for the optics, 305 bands, k·p interpolation between the k-points, spin-polarised): 2.7 min on 16 vCPUs (AMD EPYC).", "r²SCAN+rVV10 single point with independent-particle optics (73 atoms, 72 k-points, 1 k-point for the optics, 85 empty bands, spin-polarised): 4.3 min on 16 vCPUs (AMD EPYC).", "Together these used 4.0 vCPU-hours."]}}